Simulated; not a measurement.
{"formula": "LaRuPN", "space_group": "P4/nmm", "property": "orbital make-up of the electronic states", "method": {"name": "r²SCAN, with Löwdin's projections of the states", "program": "our DFT code", "known_error": "In our tests on 61 crystals, our DFT code and VASP agreed within 0.05 eV on a centre and 1 point on a share nine times in ten, but another choice of orbitals often changes a share by 10 to 60% of itself, and typically moves a centre by 0.1 eV, or by 0.3 for an early metal's d and 0.7 for a metal's p."}, "notes": ["Our DFT code projects the states on free atoms' orbitals, made orthogonal by Löwdin's method, and our own script averages over energy, so counts and shares are approximate.", "A shell's centre is the mean energy of the middle 80% of its filled states, over all its element's atoms, and its marks are the means around their 10% and 90% points. Its count includes its share of the bonds, so a formally empty shell has one too.", "What a shell has below the lowest energy that is counted, as in the 2s bands of N, O and F, is left out, so its count can be short.", "Energies are from the Fermi level, and states are counted down to −12 eV. A shell may have gaps between its marks, so its centre is a mean and needn't be a level. Weight in a distant band can pull a mark far out, and the centre too.", "Densities of states are of both spins, and are converged to about 5%, except beside narrow peaks and in dips. Those at the Fermi level are averaged over about 0.1 eV, so beside a steep edge they take in its tail.", "The rest of the states lies in shells that aren't named, such as most elements' outer s, or in no orbital, as between the atoms. Most metals' empty p shells aren't projected on, so their neighbours' counts and shares take in part of that weight.", "The d shell of La is wide enough to take in part of the neighbours' states, so its weight in the filled states and at the Fermi level can be too high.", "The f shell of La is empty in the free atom, so its count is mixed in from other states, and its weight in the filled states and at the Fermi level depends much on the projection."], "values": {"filled_shells": {"La 5d": {"electrons_per_atom": 1.7, "centre_eV": -3.51, "lower_mark_eV": -7.2, "upper_mark_eV": -0.5}, "La 4f": {"electrons_per_atom": 0.2, "centre_eV": -2.65, "lower_mark_eV": -6.3, "upper_mark_eV": -0.3}, "Ru 4d": {"electrons_per_atom": 7.5, "centre_eV": -3.11, "lower_mark_eV": -6.5, "upper_mark_eV": -1.0}, "P 3p": {"electrons_per_atom": 2.9, "centre_eV": -5.66, "lower_mark_eV": -8.0, "upper_mark_eV": -2.5}, "N 2p": {"electrons_per_atom": 4.0, "centre_eV": -4.24, "lower_mark_eV": -6.3, "upper_mark_eV": -2.3}}, "states_at_the_fermi_level_per_eV_per_atom": 0.3, "mean_states_per_eV_per_atom_in_ranges_from_the_fermi_level": {"−1.5 to 0 eV": 0.33, "−0.3 to 0 eV": 0.42, "0 to 0.3 eV": 0.31, "0 to 1.5 eV": 0.32}, "shares_at_the_fermi_level_percent": {"Ru 4d": 34, "La 5d": 32, "N 2p": 9, "La 4f": 7, "P 3p": 6, "the rest": 12}, "states_at_the_fermi_level_per_eV_per_atom_of_its_element": {"La 5d": 0.39, "La 4f": 0.082, "Ru 4d": 0.41, "P 3p": 0.078, "N 2p": 0.1}}, "structure": {"origin_choice": 2, "cell": {"a": 3.987, "c": 8.011}, "sites": [["La", "2c", 0.25, 0.25, 0.3332], ["Ru", "2a", 0.75, 0.25, 0], ["P", "2c", 0.25, 0.25, 0.8528], ["N", "2c", 0.25, 0.25, 0.6406]], "relaxed_in": "r²SCAN", "starting_structure": "a calculated one from the Alexandria database"}, "ground_state": {"method": "r²SCAN", "program": "our DFT code", "energy_above_hull_meV_per_atom": 0, "magnetic_order": "none"}, "notes_on_the_results": {"notes": ["Within 1.5 eV of the Fermi level the density of states, per eV and atom and averaged over about 0.1 eV, is highest (0.58) at the upper end of that range. Within 1.5 eV of the Fermi level it is lowest (0.22) at −0.65 eV."]}, "run_times": {"this_property": ["Our DFT code, r²SCAN single point with density of states (8 atoms, 405 k-points, 2,312-point k-mesh for the density of states): 11 s on 16 vCPUs (AMD EPYC)."]}}